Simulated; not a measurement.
{"formula": "LiHo3Ge2O8F2", "space_group": "C2/c", "property": "point defect", "of": {"defect": "Al on Ge's site"}, "method": {"name": "HSE06 supercell at one k-point, with the atoms held where r²SCAN left them after a search in PBEsol, and corrected for its size", "program": "VASP 6.6.1, with our DFT code for the band gap and the permittivities, and pydefect 0.10.1 for the correction"}, "notes": ["Charges from +1 to −1 were calculated, in a supercell of 96 atoms whose images lie 11.6 Å apart. There, at one mean-value k-point, away from Γ, VASP relaxed eight defect structures with PBEsol, and then, with r²SCAN, the best at each charge that the defect held. A relaxation stops, often at its first step in the second functional, once it is predicted to gain under 4 meV more in the first or 8 meV in the second, and that gain is counted. One that runs out of steps may have up to 50 meV left. The size correction (after Kumagai and Oba) uses a static permittivity of 11.4 to 16.5 by axis.", "Only the nearest neighbours are listed, so longer bonds may be left out.", "The remaining notes are on the crystal's structure and ground state.", "Ho is calculated as trivalent, with its 4f electrons held in the core, so their moment and levels are left out. Its PAW file is pslibrary's, regenerated with an added f projector that was set by agreement with VASP.", "The gap in r²SCAN is usually too narrow, but the 4f levels that are left out, above all Pr's and Tb's, can really lie inside a wide gap, and make the real one narrower still."], "caution": "Some of these results are doubtful; see the notes after them.", "values": {"host_band_gap_eV": 6.18, "stable_charges": [0, -1], "transition_levels": [{"charges": "0/-1", "above_valence_band_eV": 1.2, "below_conduction_band_eV": 4.98}]}, "structure": {"cell": {"a": 17.533, "b": 5.04, "c": 11.574, "beta": 130.71}, "sites": [["Li", "4c", 0.25, 0.25, 0], ["Ho", "4e", 0, 0.7104, 0.25], ["Ho", "8f", 0.1212, 0.2939, 0.1496], ["Ge", "8f", 0.1455, 0.2645, 0.4901], ["O", "8f", 0.0329, 0.4229, 0.4283], ["O", "8f", 0.1321, 0.0796, 0.9756], ["O", "8f", 0.1556, 0.4313, 0.3665], ["O", "8f", 0.2285, 0.4055, 0.6712], ["F", "8f", 0.0701, 0.0929, 0.6676]], "relaxed_in": "r²SCAN", "starting_structure": "a measured one from the Crystallography Open Database"}, "ground_state": {"method": "r²SCAN", "program": "our DFT code", "energy_above_hull_meV_per_atom": 7, "magnetic_order_without_4f_moments": "none"}, "notes_on_the_results": {"notes": ["VASP then ran HSE06 on two of the defect's structures and on the perfect cell, with the atoms held. Those are the states that were stable in r²SCAN or might become so, and the hybrid hasn't tested any other charge. The valence-band top is the perfect cell's highest level, moved by r²SCAN's step from its k-point to the true top, and the gap of 6.2 eV is HSE06's by our DFT code. The 4f electrons of Ho are held in the core, so any band edge, level or trapping that they would bring is left out.", "As the Fermi level rises through the gap, the defect's charge goes from 0 to −1. (0/−1) lies 1.20 eV above the valence-band top and 4.98 eV below the conduction-band bottom. No positive state was found to be stable in the gap.", "Counting from the valence-band top, the study from r²SCAN's energies, in the same gap, has (0/−1) at 1.29 eV.", "At a charge of −1, it has 4 O at 1.74 to 1.79 Å, where Ge had 4 O at 1.74 to 1.79 Å. At a charge of 0, with one unpaired electron and 79% of the atoms' spin on one O, it has 4 O at 1.73 to 1.81 Å, where Ge had 4 O at 1.74 to 1.79 Å.", "At a charge of 0, HSE06 leaves a force of 0.8 eV/Å, net of any in the perfect cell, on an atom, so that state might gain up to some tenths of an eV by relaxing.", "HSE06 often makes so wide a gap too narrow, by a few tenths of an eV or, in the widest, by over 2 eV, so levels may lie further from one edge or both than is given, and one just inside the true gap may be missed."], "on_the_method": {"known_error": "Only two deep acceptors' levels were checked, which were 0.06 and 0.13 eV deeper than measured."}}, "run_times": {"this_property": ["Our DFT code, r²SCAN single point (32 atoms, 24 k-points): 35 s on 4 vCPUs (Intel Xeon).", "Our DFT code, HSE06 single point (32 atoms, 24 k-points): 2.0 min on 16 vCPUs (AMD EPYC).", "Our DFT code, r²SCAN single point with band energies (32 atoms, 72 k-points, bands at 4 k-points): 17 s on 16 vCPUs (Intel Xeon).", "Our DFT code, r²SCAN DFPT Γ-point phonons, permittivity and Born charges with their ground state (32 atoms, 24 k-points, 24-point k-mesh for the field's response in a reduced basis): 26 min on 16 vCPUs (Intel Xeon).", "pydefect, finite-size charge corrections, 9 runs: 2 to 3 s each on 4 vCPUs, summing to 19 s.", "Its runs, timed or not, include those on the perfect crystal, and the semilocal search for the defect's structures."]}}